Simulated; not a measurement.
{"material": "amorphous SiO₂/largely crystalline HfO₂ with an oxide layer of 75% W and 25% Lu", "family": "dipole layers between amorphous silica and largely crystalline hafnia", "design": {"dopant": "Lu", "codopant": "W", "share": 75}, "added_cations_1e14_per_cm2": {"Lu": 1.81, "W": 5.44}, "method": "Learned potentials made this structure. NEP89 quenched the two films, and PET-MAD relaxed them, and then, with every mass set to 25 u, melted the middle of the stack at 5000 K, held it at 3200 K for 4.5 ps, cooled it to 1400 K in 9 ps and then to 100 K, and relaxed it. r²SCAN at 500 eV (PAW, Γ point, dipole correction) then relaxed it for up to 12 steps, towards 0.12 eV/Å. Atoms tagged 0 stayed where the potentials put them, and those tagged 2 moved as one body. The undoped stacks' and crystalline oxides' values were calculated beforehand in the DFT code, with the same PAW files. A threshold shift is the vacuum step of a blank, which is the same stack with a layer of HfO₂, less this stack's.", "check_against_measurements": "This method missed its check: for six elements, differences between mean shifts were 0.32 V off, where 0.25 was allowed and predicting no change gives 0.44. That supports a large change's direction, and not its size. The other quantities are unchecked. No measured shift was compared for Lu. No measured shift was compared for W.", "limits": "There is no silicon channel, gate metal or fixed charge, and the layer was put at the interface by hand. The potentials have no explicit long-range electrostatics. PET-MAD's energies favour large dipoles more than r²SCAN's do, so it probably exaggerates differences between layers. The slab's free faces can set its gap. The melt's height is fixed by an assumed volume for each oxide, which the added thickness mostly repeats.", "note": "This is one small glass. Its step scatters from glass to glass by 0.6 to 1.2 V, depending on the layer, so only the mean of many is a prediction. A state's shares are as the DFT code divides it among the atoms, and another division would give other shares.", "zero_of_the_shifts": "The blank only adds HfO₂ to HfO₂, which should shift nothing, yet its vacuum step lies 0.26 ± 0.05 V from that of the stack with no layer, for an unknown cause. So the zero of these shifts is unsure by about that much, and those from the blank were mostly more negative than the measured ones. This layer's mean shift is negative from the blank and positive from the stack with no layer, so the calculation doesn't show which way it moves a threshold.", "threshold_shift_of_all_cells_V": {"mean": -0.038, "standard_error": 0.074, "cells": 126, "mean_from_the_stack_with_no_layer": 0.243}, "r2SCAN": {"vacuum_step_hafnia_less_silica_eV": -1.274, "slab_gap_eV": 2.979, "highest_filled_state_shares": {"O": 0.96, "Si": 0.0, "Hf": 0.04, "W": 0.0, "Lu": 0.0}, "lowest_empty_state_shares": {"O": 0.38, "Si": 0.0, "Hf": 0.08, "W": 0.53, "Lu": 0.0}, "threshold_shift_V": -0.334, "largest_force_left_eV_per_angstrom": 0.123, "dopants": {"Lu": {"effective_coordination_number": 3.96, "oxygen_bond_angstrom": 2.131, "share_of_its_oxygens_on_Si": 0.71, "share_of_its_oxygens_on_Hf": 0.14}, "W": {"effective_coordination_number": 4.66, "oxygen_bond_angstrom": 1.838, "share_of_its_oxygens_on_Si": 0.21, "share_of_its_oxygens_on_Hf": 0.57}}, "Si_O_Si_bridges": 42, "oxygens_on_one_Si": 12, "O_O_bonds": 0}, "structure_from_the_learned_potentials": {"cell_angstrom": [10.5, 10.5, 30.0], "elements": "O O O Si O Si O Si O O O Si Si O Si O Si O O Si O O O Si Si O O O Si Si O Si O Si O Si O Si O Si O O Si O Si O O O O Si O O O O O O O O O O Si O Si O Si O O O O O Si O Hf Hf O Hf O O O O O O Hf O Hf Hf O Hf O Hf O O O O O Hf Hf Hf O O Hf O Hf O O O O Hf Hf O O O Hf O O O Hf O O Hf O O O Hf O O O O O O Hf O Hf O O O Hf O O Hf O O Hf O O O W O O O O O O O O O O O O W W W W O Lu O O O Lu O W O O", "tags": "11101001101000111110100100000011100101010110010010110101001111001000111022211212212212111122111211121212112121212212112221222121211121221212122111111111111111111111111111111", "positions_angstrom": [[2.642, 5.878, 9.878], [2.899, 0.912, 11.83], [4.612, 0.253, 9.754], [3.048, 6.274, 8.39], [5.585, 5.751, 9.765], [3.704, 4.766, 5.924], [3.866, 1.414, 7.435], [3.538, 10.302, 10.895], [2.598, 6.417, 14.899], [5.513, 8.206, 5.31], [6.773, 5.199, 12.011], [8.765, 9.824, 6.242], [5.03, 0.634, 8.252], [2.208, 0.648, 5.486], [5.0, 8.124, 12.856], [8.44, 1.726, 9.797], [5.621, 7.14, 8.93], [7.221, 10.387, 11.023], [0.246, 2.277, 11.261], [8.962, 6.721, 6.434], [4.69, 6.757, 12.066], [8.94, 5.704, 7.713], [10.147, 10.12, 5.398], [2.656, 4.649, 10.912], [7.987, 1.631, 8.229], [7.657, 6.452, 5.463], [0.04, 3.918, 8.87], [5.44, 9.821, 7.36], [5.764, 9.775, 5.753], [8.961, 4.293, 8.51], [4.273, 9.242, 11.922], [7.166, 8.81, 11.112], [0.981, 1.401, 8.908], [3.611, 1.467, 5.834], [2.461, 5.691, 5.321], [5.32, 5.473, 11.342], [8.666, 0.412, 7.432], [0.394, 6.207, 12.171], [1.766, 6.825, 7.568], [1.093, 10.3, 9.025], [6.324, 6.992, 7.507], [8.13, 4.588, 9.855], [7.332, 1.191, 14.809], [6.371, 1.542, 8.302], [6.106, 6.777, 5.902], [10.248, 9.706, 12.486], [8.414, 3.063, 7.58], [5.112, 5.533, 5.498], [2.304, 9.723, 9.954], [1.471, 6.856, 5.959], [6.381, 8.21, 9.868], [10.287, 9.664, 9.781], [4.819, 0.511, 5.158], [4.134, 4.392, 11.529], [8.879, 8.308, 6.838], [6.995, 1.369, 13.206], [3.632, 4.993, 7.545], [3.628, 3.132, 5.512], [1.57, 5.115, 12.051], [8.658, 8.189, 11.277], [10.177, 8.795, 11.115], [6.642, 8.423, 12.631], [1.202, 9.896, 5.904], [1.726, 8.403, 5.425], [8.205, 4.661, 11.46], [1.096, 9.805, 7.509], [4.09, 7.516, 8.588], [7.354, 10.024, 5.426], [8.388, 3.171, 12.052], [2.255, 3.342, 10.094], [0.774, 2.737, 9.812], [10.402, 6.494, 5.692], [4.006, 9.5, 24.408], [9.263, 9.496, 24.42], [5.153, 0.748, 24.842], [2.547, 7.769, 18.71], [8.955, 5.653, 19.268], [0.227, 2.496, 23.024], [6.45, 5.994, 18.972], [5.478, 5.999, 23.023], [5.149, 4.25, 24.837], [4.152, 7.646, 19.999], [4.002, 5.997, 24.408], [8.009, 2.496, 22.837], [4.542, 6.27, 15.746], [1.344, 0.748, 23.306], [7.525, 4.102, 21.123], [0.31, 6.204, 20.287], [7.033, 3.688, 17.241], [9.872, 9.368, 20.986], [0.23, 9.497, 23.025], [8.004, 5.999, 22.837], [0.096, 2.974, 16.78], [6.116, 0.781, 21.108], [4.984, 4.469, 21.046], [1.339, 7.746, 23.302], [5.07, 2.77, 16.913], [5.127, 2.588, 20.372], [2.056, 9.122, 13.98], [2.713, 0.752, 24.781], [10.343, 8.852, 17.533], [10.406, 7.742, 24.835], [4.363, 5.561, 19.54], [5.148, 7.748, 24.839], [4.842, 7.847, 14.418], [0.506, 7.214, 18.509], [7.967, 0.748, 24.799], [7.616, 6.126, 20.707], [4.003, 2.497, 24.41], [3.742, 10.106, 19.484], [2.752, 5.994, 22.819], [6.588, 9.455, 19.173], [1.34, 4.246, 23.303], [2.758, 9.508, 22.82], [4.416, 3.761, 18.64], [5.484, 9.5, 23.029], [9.174, 2.935, 21.011], [3.285, 1.933, 20.4], [2.709, 4.249, 24.776], [9.261, 2.493, 24.42], [0.224, 5.994, 23.02], [8.038, 10.242, 14.852], [7.964, 7.748, 24.794], [6.594, 4.248, 23.319], [10.406, 4.244, 24.838], [6.012, 1.807, 18.727], [2.756, 2.495, 22.819], [9.325, 9.707, 19.062], [2.71, 7.75, 24.771], [8.551, 7.648, 17.458], [5.31, 9.254, 20.581], [8.276, 1.101, 17.359], [9.258, 5.994, 24.419], [10.146, 8.335, 15.506], [7.963, 4.247, 24.793], [8.013, 9.505, 22.838], [7.629, 0.601, 19.255], [10.41, 0.745, 24.84], [8.914, 0.852, 20.907], [6.598, 0.749, 23.323], [1.045, 7.96, 21.126], [5.483, 2.498, 23.03], [6.593, 7.749, 23.32], [6.467, 7.716, 21.268], [1.898, 8.278, 16.676], [5.946, 2.476, 10.885], [8.651, 2.869, 17.082], [0.237, 6.935, 13.625], [4.668, 4.33, 15.765], [8.902, 2.797, 19.019], [9.037, 4.948, 16.754], [6.004, 1.484, 15.671], [9.151, 7.491, 20.938], [2.309, 5.895, 19.652], [6.565, 6.326, 16.29], [0.606, 0.139, 16.561], [0.6, 7.467, 11.149], [1.43, 9.546, 18.864], [3.156, 1.901, 16.623], [1.365, 1.72, 16.356], [7.841, 6.04, 17.55], [1.464, 7.817, 14.927], [7.364, 1.74, 11.413], [0.169, 4.284, 21.1], [8.817, 8.683, 13.86], [3.888, 6.666, 17.568], [9.434, 5.548, 11.963], [1.42, 1.656, 18.516], [1.064, 1.016, 12.657], [8.416, 2.394, 15.255], [2.201, 0.626, 19.71], [1.057, 0.452, 21.126], [1.288, 1.871, 14.583]]}, "structure_after_r2SCAN": {"cell_angstrom": [10.5, 10.5, 30.0], "elements": "O O O Si O Si O Si O O O Si Si O Si O Si O O Si O O O Si Si O O O Si Si O Si O Si O Si O Si O Si O O Si O Si O O O O Si O O O O O O O O O O Si O Si O Si O O O O O Si O Hf Hf O Hf O O O O O O Hf O Hf Hf O Hf O Hf O O O O O Hf Hf Hf O O Hf O Hf O O O O Hf Hf O O O Hf O O O Hf O O Hf O O O Hf O O O O O O Hf O Hf O O O Hf O O Hf O O Hf O O O W O O O O O O O O O O O O W W W W O Lu O O O Lu O W O O", "tags": "11101001101000111110100100000011100101010110010010110101001111001000111022211212212212111122111211121212112121212212112221222121211121221212122111111111111111111111111111111", "positions_angstrom": [[2.637, 5.905, 9.882], [2.937, 1.004, 11.803], [4.599, 0.275, 9.744], [3.048, 6.274, 8.39], [5.598, 5.809, 9.812], [3.704, 4.766, 5.924], [3.866, 1.414, 7.435], [3.502, 10.363, 10.864], [2.389, 6.737, 14.926], [5.513, 8.206, 5.31], [6.779, 5.242, 12.032], [8.765, 9.824, 6.242], [5.03, 0.634, 8.252], [2.208, 0.648, 5.486], [4.913, 8.21, 12.834], [8.436, 1.734, 9.792], [5.616, 7.162, 8.925], [7.147, 10.463, 11.063], [0.211, 2.227, 11.227], [8.962, 6.721, 6.434], [4.684, 6.778, 12.147], [8.94, 5.704, 7.713], [10.147, 10.12, 5.398], [2.627, 4.718, 10.964], [7.987, 1.631, 8.229], [7.657, 6.452, 5.463], [0.04, 3.918, 8.87], [5.44, 9.821, 7.36], [5.764, 9.775, 5.753], [8.961, 4.293, 8.51], [4.188, 9.249, 11.842], [7.083, 8.887, 11.076], [1.002, 1.448, 8.868], [3.611, 1.467, 5.834], [2.461, 5.691, 5.321], [5.313, 5.512, 11.385], [8.666, 0.412, 7.432], [0.359, 6.335, 12.197], [1.766, 6.825, 7.568], [1.059, 10.348, 9.006], [6.324, 6.992, 7.507], [8.148, 4.624, 9.862], [7.159, 1.424, 14.758], [6.371, 1.542, 8.302], [6.106, 6.777, 5.902], [10.087, 9.816, 12.412], [8.414, 3.063, 7.58], [5.112, 5.533, 5.498], [2.247, 9.788, 9.967], [1.471, 6.856, 5.959], [6.32, 8.304, 9.82], [10.232, 9.723, 9.73], [4.819, 0.511, 5.158], [4.113, 4.445, 11.56], [8.879, 8.308, 6.838], [6.819, 1.549, 13.152], [3.632, 4.993, 7.545], [3.628, 3.132, 5.512], [1.566, 5.265, 12.096], [8.564, 8.243, 11.207], [10.074, 8.866, 11.067], [6.559, 8.497, 12.604], [1.202, 9.896, 5.904], [1.726, 8.403, 5.425], [8.212, 4.72, 11.468], [1.096, 9.805, 7.509], [4.09, 7.516, 8.588], [7.354, 10.024, 5.426], [8.398, 3.216, 12.035], [2.211, 3.396, 10.179], [0.768, 2.752, 9.817], [10.402, 6.494, 5.692], [3.731, 9.82, 24.198], [8.988, 9.816, 24.21], [4.878, 1.068, 24.632], [2.244, 8.159, 18.715], [8.712, 5.997, 19.074], [-0.048, 2.816, 22.813], [6.2, 6.284, 18.813], [5.203, 6.319, 22.813], [4.874, 4.57, 24.627], [3.859, 7.848, 20.028], [3.727, 6.317, 24.197], [7.734, 2.816, 22.627], [4.302, 6.571, 15.749], [1.069, 1.068, 23.095], [7.236, 4.38, 20.855], [0.069, 6.469, 20.108], [6.854, 4.005, 17.139], [9.81, 9.676, 20.608], [-0.045, 9.817, 22.815], [7.729, 6.319, 22.626], [-0.026, 3.292, 16.587], [5.957, 1.051, 20.914], [4.682, 4.78, 20.928], [1.064, 8.066, 23.091], [4.881, 3.051, 16.806], [5.004, 2.941, 20.235], [1.894, 9.445, 13.92], [2.438, 1.072, 24.57], [9.991, 9.151, 17.394], [10.131, 8.062, 24.625], [4.05, 5.847, 19.399], [4.874, 8.068, 24.628], [4.665, 8.098, 14.393], [0.226, 7.56, 18.363], [7.692, 1.068, 24.588], [7.391, 6.469, 20.513], [3.728, 2.817, 24.2], [3.217, 10.072, 19.176], [2.477, 6.314, 22.608], [6.027, 9.741, 18.91], [1.065, 4.566, 23.092], [2.483, 9.828, 22.61], [4.168, 3.991, 18.561], [5.209, 9.82, 22.818], [8.938, 3.221, 20.81], [3.303, 1.885, 20.31], [2.434, 4.569, 24.566], [8.986, 2.813, 24.21], [-0.051, 6.314, 22.81], [7.868, 10.465, 14.83], [7.689, 8.068, 24.583], [6.319, 4.568, 23.109], [10.131, 4.564, 24.627], [5.818, 2.122, 18.574], [2.481, 2.815, 22.609], [8.769, 9.781, 18.873], [2.435, 8.07, 24.56], [8.279, 7.888, 17.184], [4.942, 9.496, 20.444], [8.119, 1.467, 17.371], [8.983, 6.314, 24.209], [9.966, 8.622, 15.383], [7.688, 4.567, 24.583], [7.738, 9.825, 22.627], [7.257, 0.749, 19.104], [10.135, 1.065, 24.63], [8.745, 1.17, 20.566], [6.323, 1.069, 23.112], [0.94, 8.227, 20.884], [5.208, 2.818, 22.819], [6.318, 8.069, 23.11], [6.254, 8.077, 21.044], [1.664, 8.688, 16.648], [5.972, 2.617, 10.769], [8.512, 3.215, 16.97], [0.168, 7.133, 13.61], [4.412, 4.635, 15.734], [8.9, 3.34, 18.805], [8.844, 5.245, 16.544], [5.826, 1.736, 15.602], [9.0, 7.802, 20.786], [2.018, 6.157, 19.477], [6.329, 6.553, 16.119], [0.376, 0.468, 16.52], [0.529, 7.562, 11.126], [0.781, 9.923, 18.972], [2.997, 2.142, 16.485], [1.199, 2.007, 16.215], [7.596, 6.268, 17.373], [1.291, 8.151, 14.903], [7.33, 1.836, 11.378], [-0.08, 4.578, 20.94], [8.6, 8.905, 13.779], [3.632, 7.04, 17.544], [9.431, 5.613, 11.983], [1.329, 2.04, 18.41], [1.082, 0.988, 12.632], [8.236, 2.629, 15.169], [1.967, 0.924, 19.583], [0.82, 0.916, 20.99], [1.149, 2.068, 14.444]]}, "run_times": ["melt and quench of 2 cells with the learned potential PET-MAD, 64 runs (173 atoms): 2,756 to 6,761 s each on 4 vCPUs (AMD EPYC, Intel Xeon).", "r²SCAN relaxation, 127 runs (173 atoms): 136 to 1,190 s each on 16 vCPUs (AMD EPYC, Intel Xeon).", "HSE06 single point, 4 runs (173 atoms): 491 to 932 s each on 16 vCPUs (AMD EPYC, Intel Xeon)."]}